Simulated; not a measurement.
{"formula": "HfNb2Ga4", "space_group": "I4/mmm", "property": "optical response and colour of a metal", "method": {"name": "r²SCAN", "program": "dft", "known_error": "In our tests on 21 metals, its reflectance near 633 nm missed the measured one by 4 percentage points in the median, but by 19 to 28 in copper, TiN and AuAl₂, and in an earlier test by 38 in VN."}, "notes": ["The spectrum is that of independent particles, without local fields or spin–orbit coupling. The free electrons' damping isn't calculated, but taken as 0.1 eV. The transitions between bands are smeared by 0.1 eV, and their lifetimes, which would smooth peaks and dips, are left out.", "A reflectance is a flat surface's at normal incidence, and the colour is that of its mirror reflection in daylight. They and ε are means over polarisations. The film is free-standing and has that mean ε, and the sunlight is AM1.5G. The sphere is far smaller than the wavelength, and a value for a range is a mean over photon energy. The dip is the lowest clear local minimum from 390 to 750 nm, and its place is only rough.", "The lowest plasmon is taken as the first energy at which ε₁ rises through zero with an ε₂ under 2, or under 5 if that zero is sharp. The strongest peak of energy loss can lie far higher. Over 8 eV ε₁ often grazes zero, so the plasmon can be many eV wide, and another zero could have counted. Its energy hasn't been tested against measurement."], "structure": {"cell": {"a": 6.547, "c": 5.523}, "sites": [["Hf", "2a", 0, 0, 0], ["Nb", "4d", 0, 0.5, 0.25], ["Ga", "8h", 0.3039, 0.3039, 0]], "relaxed_in": "r²SCAN", "starting_structure": "a calculated one from the Alexandria database"}, "values": {"unscreened_plasma_energy_of_free_electrons_eV": 2.73, "polarisation_of_plasmon_and_onset": "none, as they are those of the mean ε", "lowest_plasmon_eV": 16.93, "interband_onset_eV": null, "reflectance_percent": {"450 nm": 51, "550 nm": 45, "633 nm": 52, "650 nm": 52}, "permittivity_at_633_nm": {"ε1": 3.3, "ε2": 19}, "dip_in_reflectance": {"wavelength_nm": 540, "reflectance_percent": 45}, "interband_ε2": {"0.5 eV": 61, "0.75 eV": 49, "1 eV": 37, "1.25 eV": 31, "1.5 eV": 27, "2 eV": 19, "3 eV": 17, "5 eV": 12}, "colour_CIELAB": {"L*": 74, "a*": 5, "b*": -3, "C*": 6}, "sunlight_absorbed_by_an_opaque_piece_percent": 45, "daylight_through_a_10_nm_film_percent": 26, "width_of_hyperbolic_range_eV": 0.0, "absorption_of_a_small_sphere_in_water_um2_per_um3": {"400 to 700 nm": 12, "700 to 1350 nm": 4.7}, "mean_interband_ε2_from_800_to_2500_nm": 40}, "ground_state": {"method": "r²SCAN", "program": "dft", "energy_above_hull_meV_per_atom": 21, "magnetic_order": "none"}, "notes_on_the_results": {"notes": ["The mean ε₁ first rises through zero at 0.31 eV, but with an ε₂ of 83 that is too damped to count as a plasmon. The lowest zero that is sharp, or has little loss, is the plasmon at 16.93 eV.", "Up to 8 eV, the mean ε₂ of the transitions between bands has a local peak of 21 at 2.8 eV. It is already over 1 at 0.3 eV, the lowest energy that is looked at, so no onset is given. A clear window, in which it stays under 1 just above the plasmon, is looked for only where the plasmon lies under 5 eV.", "At 633 nm, depending on the polarisation, it reflects 53% across c and 49% along c, a contrast of 3 points by the unrounded values.", "The absorption of a small sphere of it in water has no strong, clear peak between 0.5 and 5 eV, but rises to 40 μm² per μm³ by 5 eV. The sphere's plasmon needs ε₁ near −3.5 and a small ε₂.", "From 4.57 eV to 5.54 eV, ε₁ is negative for one polarisation and positive for another, and that is the widest of several such stretches. But to count as hyperbolic it has to be larger in size than ε₂ in both, and no such range is 0.05 eV wide. Within that stretch it comes nearest at 5.00 eV, where ε is 1.9 + 12i across c and −4.5 + 12i along c."]}, "run_times": {"this_property": ["r²SCAN single point with independent-particle optics (7 atoms, 8×8×8 k-mesh, 104 bands, k·p interpolation between the k-points): 66 s on 4 vCPUs (AMD EPYC)."]}}